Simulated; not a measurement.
{"subject": "Segregation of Sn in place of Si to the (110) twin boundary of NiSi (MnP type)", "series": ["Guests in place of Si at the (110) twin boundary of NiSi (MnP type), in which the guest changes", "Sn in place of Si at the grain boundaries of NiSi (MnP type), in which the boundary changes"], "method": "Plane-wave PAW r²SCAN, at a cutoff of 480 eV, with no spin–orbit coupling, zero-point energy or entropy. The periodic cell has 144 sites and one guest for every 0.68 nm² of the boundary, 8.3 Å from its images. Its size is fixed, and its second boundary, whose atoms are held, is 12.5 Å away. The learned potential PET-MAD proposed forms at the boundary from 42 starts. r²SCAN relaxed 5 of those forms, mostly the likeliest to be lowest. The perfect crystal, in a cell of 96 sites, was searched likewise. Throughout, the perfect crystal included, the guest replaces one Si atom. It may prefer another sort of site, which isn't compared here. A guest beside a vacancy wasn't tried, and a large one may lie lower there. Relaxations ran to 0.015 eV/Å, looser than the program's default, on 6 k-points with a Gaussian smearing of 0.25 eV. Each energy is a single point on 36 k-points, at a smearing of 0.15 eV, with a search for lower electronic states, extrapolated to no smearing. In those the program solves a few k-points and interpolates to the rest, which isn't its default, and the search's trials take a coarser mesh. The other cells' meshes are about as dense. The other methods are such single points on r²SCAN's lowest structures, scaled to their own volume of NiSi: PBEsol (360 eV, lengths × 0.9978) and RPBE (360 eV, lengths × 1.0162). Neighbours are an element's atoms up to 1.25 times as far as its nearest. A segregation energy is a form's energy less that of the guest's lowest form in the perfect crystal, so a negative one means that the boundary binds it. Whether the guest would dissolve or precipitate isn't tested.", "known_errors": "In our tests on 6 cases in conducting compounds, twice the area moved the lowest segregation energy by 0.03 eV on average (3% of the mean size, and at most 0.05 eV), and the change in the work of separation by 0.02 eV on average (2% of the mean size, and at most 0.03 eV). Harder searches on other potentials found a form over 0.05 eV lower, in the bulk or at the boundary, in 1 of 20 random cases, and on the faces in 1 of 20. The wider cells were of NiAl, RuAl and TiN, the searches were in those, ZrN and TaN, and neither had a silicide or an antisite.", "lab_check": "Too few measurements could be compared to pass or fail our segregation energies in conducting compounds. Against the only one, a loosely measured free energy in NiAl, r²SCAN bound the guest too strongly, by 438% of the measured size.", "clean_boundary": {"method": "r²SCAN", "crystal": "MnP type", "disorientation_deg": 66.63, "energy_J_m2": 0.647, "excess_volume_A": -0.05, "work_of_separation_J_m2": 3.24, "roomiest_hole_radius_A": 1.94, "roomiest_hole_radius_in_the_bulk_A": 1.93, "repeat_in_coincidence_cells": 1, "found_by": "A search of 999 trials on interatomic potentials, ranked by the learned PET-MAD, varied the grains' slide, the boundary's number of atoms and its repeat, at the crystal's composition. r²SCAN relaxed the lowest candidates, and this is the lowest of those that ended soundly, or the simplest that ties with it."}, "in_the_perfect_crystal": [{"form": "in place of Si", "r²SCAN": {"site_without_the_guest": {"neighbours": "6 Ni at a mean 2.34 Å and 4 Si at a mean 2.91 Å", "Voronoi_volume_A3": 12.3}, "guest_to_neighbours_A": {"Ni": [2.44, 2.45, 2.45, 2.49, 2.49, 2.53], "Si": [2.78, 2.78, 3.08, 3.15, 3.26, 3.27, 3.36, 3.36, 3.41, 3.41]}, "guest_Voronoi_volume_A3": 14.1, "largest_move_of_the_host_A": 0.18, "guest_Bader_charge_e": 0.6}}], "at_the_boundary": [{"form": "in place of Si, 2.2 Å from the plane (the roomiest site)", "such_places_per_nm2": 5.88, "r²SCAN": {"site_without_the_guest": {"neighbours": "6 Ni at a mean 2.36 Å and 4 Si at a mean 2.88 Å", "Voronoi_volume_A3": 12.5}, "guest_to_neighbours_A": {"Ni": [2.44, 2.45, 2.46, 2.53, 2.53, 2.55], "Si": [2.75, 2.81, 3.07, 3.11, 3.16, 3.26, 3.44, 3.44]}, "guest_Voronoi_volume_A3": 14.3, "largest_move_of_the_host_A": 0.21, "guest_Bader_charge_e": 0.56, "segregation_energy_eV": -0.12}}, {"form": "in place of Si, 0.4 Å from the plane (the tightest site)", "such_places_per_nm2": 5.88, "r²SCAN": {"site_without_the_guest": {"neighbours": "7 Ni at a mean 2.44 Å and 3 Si at a mean 2.59 Å", "Voronoi_volume_A3": 11.8}, "guest_to_neighbours_A": {"Ni": [2.46, 2.47, 2.49, 2.5, 2.54, 2.73, 2.77], "Si": [2.62, 2.74, 2.82, 3.13]}, "guest_Voronoi_volume_A3": 13.7, "largest_move_of_the_host_A": 0.22, "guest_Bader_charge_e": 0.59, "segregation_energy_eV": -0.01}}, {"form": "in place of Si, 3.3 Å from the plane", "such_places_per_nm2": 5.88, "r²SCAN": {"site_without_the_guest": {"neighbours": "6 Ni at a mean 2.34 Å and 4 Si at a mean 2.88 Å", "Voronoi_volume_A3": 12.2}, "guest_to_neighbours_A": {"Ni": [2.44, 2.45, 2.47, 2.47, 2.49, 2.53], "Si": [2.69, 2.82, 3.03, 3.13, 3.24, 3.26]}, "guest_Voronoi_volume_A3": 14.0, "largest_move_of_the_host_A": 0.21, "guest_Bader_charge_e": 0.61, "segregation_energy_eV": 0.07}}, {"form": "in place of Si, 1.9 Å from the plane", "such_places_per_nm2": 5.88, "r²SCAN": {"site_without_the_guest": {"neighbours": "6 Ni at a mean 2.33 Å and 3 Si at a mean 2.80 Å", "Voronoi_volume_A3": 12.0}, "guest_to_neighbours_A": {"Ni": [2.44, 2.44, 2.45, 2.5, 2.52, 2.53], "Si": [2.72, 2.85, 3.1, 3.2, 3.23, 3.25, 3.27, 3.31, 3.38, 3.39]}, "guest_Voronoi_volume_A3": 14.0, "largest_move_of_the_host_A": 0.23, "guest_Bader_charge_e": 0.57, "segregation_energy_eV": 0.09}}, {"form": "in place of Si, 1.0 Å from the plane", "such_places_per_nm2": 5.88, "r²SCAN": {"site_without_the_guest": {"neighbours": "5 Ni at a mean 2.30 Å and 3 Si at a mean 2.55 Å", "Voronoi_volume_A3": 12.1}, "guest_to_neighbours_A": {"Ni": [2.39, 2.42, 2.46, 2.48, 2.49], "Si": [2.6, 2.74, 2.76, 3.18]}, "guest_Voronoi_volume_A3": 14.0, "largest_move_of_the_host_A": 0.36, "guest_Bader_charge_e": 0.54, "segregation_energy_eV": 0.43}}], "lowest_form": {"segregation_energy_eV": {"r²SCAN": -0.12, "PBEsol": -0.1, "RPBE": -0.11}, "agreement": "The methods agree on the sign. In r²SCAN, PBEsol and RPBE the boundary binds the guest. They span 0.02 eV, or 17% of the largest."}, "cohesion": {"method": "The cell is parted at a cut whose work is within 3% of the least that was found for the clean boundary, by 13 Å of vacuum, with a dipole correction, and relaxed. The change in the work of separation is the guest's energy on the faces less that in its lowest form at the boundary (Rice and Wang's measure), so a positive one strengthens it and a negative one embrittles it. This is ideal brittle parting, with no plasticity, and it matters only as far as the guest gathers there. r²SCAN relaxed 4 of the potential's forms on the faces.", "lab_check": "Too few measurements could be compared to pass or fail our changes to cohesion in conducting compounds. r²SCAN had the right sign for 0 of 2 guests that mechanical tests find to strengthen NiAl's boundaries, or for 2 of 2 with the guest left where the cut finds it. No other compound was checked.", "doubts": ["Some of these results are doubtful; see the notes after them."], "with_the_guest_in_its_lowest_form_on_or_just_under_either_face": {"form": "in place of Si, 0.5 Å beyond the outermost plane of a face", "r²SCAN": {"site_without_the_guest": {"neighbours": "4 Ni at a mean 2.37 Å and 2 Si at a mean 2.49 Å"}, "guest_off_that_site_A": 0.67, "guest_to_neighbours_A": {"Ni": [2.5, 2.53, 2.85, 3.1], "Si": [2.84, 3.0]}, "largest_move_of_the_host_A": 0.13, "guest_Bader_charge_e": 0.45, "change_in_work_function_eV": -0.18, "segregation_energy_eV": -1.74}, "change_in_work_of_separation_eV_per_guest": {"r²SCAN": -1.62, "PBEsol": -1.59, "RPBE": -1.57}, "at_this_coverage": {"r²SCAN": {"J_m2": -0.38, "percent_of_the_clean_work": -11.8}}, "agreement": "The methods agree on the sign. In r²SCAN, PBEsol and RPBE it lowers the work of separation of the boundary. They span 0.05 eV, or 3% of the largest."}, "with_the_guest_left_where_that_cut_finds_it": {"form": "in place of Si, 0.3 Å beneath the outermost plane of a face, though open to the vacuum", "r²SCAN": {"site_without_the_guest": {"neighbours": "4 Ni at a mean 2.32 Å and 2 Si at a mean 2.54 Å"}, "guest_off_that_site_A": 1.01, "guest_to_neighbours_A": {"Ni": [2.57, 2.76, 2.8, 2.85, 3.16], "Si": [2.74, 3.11, 3.19]}, "largest_move_of_the_host_A": 0.25, "guest_Bader_charge_e": 0.39, "change_in_work_function_eV": -0.08, "segregation_energy_eV": -1.51}, "change_in_work_of_separation_eV_per_guest": {"r²SCAN": -1.39, "PBEsol": -1.41, "RPBE": -1.35}, "at_this_coverage": {"r²SCAN": {"J_m2": -0.33, "percent_of_the_clean_work": -10.1}}, "agreement": "The methods agree on the sign. In r²SCAN, PBEsol and RPBE it lowers the work of this parting, which isn't the easiest. They span 0.06 eV, or 4% of the largest."}, "notes_on_the_results": {"doubts": ["Relaxed again without the guest, the host of the lowest form on the faces ends in another form, 0.33 eV below the clean parted cell in r²SCAN. The guest's energies there count from that host. If it takes that form only once the guest has gone, they're too high by as much.", "Relaxed again without the guest, the host of the form that the cut leaves ends in another form, 0.30 eV below the clean parted cell in r²SCAN. The guest's energies there count from that host. If it takes that form only once the guest has gone, they're too high by as much.", "So its faces are metastable, and the value of a guest that disturbs them is unsure by up to about 0.3 eV."]}}, "structure": {"about": "The lowest form at the boundary, relaxed in r²SCAN, in Å, from the guest outwards. The boundary is normal to z.", "cell": [[5.569, 6.108, 0.0], [-5.569, 6.108, 0.0], [0.0, 0.0, 25.082]], "atoms": "Sn 0.00 0.00 0.00; Ni 1.69 1.50 0.94; Ni -1.13 -1.94 0.97; Ni -1.19 0.13 -2.15; Ni -0.48 0.65 2.39; Ni -0.48 2.38 -0.72; Ni 2.38 -0.73 -0.55; Si 1.10 -2.51 0.27; Si 1.07 -0.62 -2.53; Si -1.78 2.17 1.24; Si -1.72 -2.13 -1.47; Si -2.56 -0.30 1.82; Si -2.66 1.53 -1.09; Ni -3.19 -0.71 -0.54; Si 2.90 1.51 -1.06; Si 0.15 1.83 -2.91; Si 1.00 -0.88 3.22; Si 2.97 -0.28 1.79; Ni 1.65 -2.86 -1.99; Si 1.08 3.71 0.29; Si 0.19 2.84 2.64; Ni -0.46 -3.86 -0.68; Ni -0.46 -2.03 -3.42; Ni 2.31 -2.48 2.21; Ni -1.16 -1.60 3.57; Ni 1.66 3.25 -1.96; Ni 1.69 1.30 3.56; Si 0.17 -3.31 2.64; Ni 2.34 1.10 -3.35; Ni -3.91 1.39 0.89; Ni -1.09 4.34 0.91; Si -1.77 -4.03 1.25; Si -1.79 0.65 4.21; Si -1.73 4.03 -1.49; Ni -3.25 -2.49 2.24; Si -1.74 -0.31 -4.33; Ni -3.25 1.11 -3.37; Ni 4.45 0.13 -2.00; Si -4.50 -0.60 -2.46; Ni 1.66 -1.02 -4.80; Si 0.14 -4.28 -2.91; Ni -1.13 1.96 -4.82; Ni -0.44 4.09 -3.40; Si -5.45 -0.03 -0.04; Ni -3.92 1.29 3.55; Si -2.66 -2.74 -3.89; Ni -0.45 2.35 4.94; Si 1.07 1.24 -5.26; Si 2.92 -2.73 -3.90; Si -4.57 -0.90 3.20; Ni 2.34 -0.77 5.10; Si 3.85 0.65 4.15; Si 0.13 -1.52 5.51; Si 3.86 -0.30 -4.27; Ni -1.17 4.51 3.56; Ni -0.45 -5.56 2.23; Si -2.69 3.05 4.46; Si 1.06 0.95 5.86; Si -2.66 -3.07 4.48; Ni -3.26 -0.79 5.11; Si 0.15 -2.44 -5.71; Ni -0.44 -0.18 -6.20; Ni -0.44 -3.74 4.96; Ni -3.92 -1.02 -4.78; Ni -1.14 -4.14 -4.82; Ni -1.14 0.19 6.40; Si 0.15 3.66 -5.70; Si 0.11 4.57 5.50; Ni 2.34 2.94 -6.16; Ni 1.65 -2.93 6.42; Si 1.06 -4.87 -5.27; Si -2.64 -0.95 -6.73; Ni 2.34 -3.17 -6.15; Ni 1.65 3.17 6.42; Si 2.94 -0.94 -6.72; Si -1.70 1.53 -7.08; Si -4.51 0.95 5.87; Si -1.73 2.45 6.87; Ni 1.67 0.79 -7.48; Ni 4.44 0.19 6.39; Si -2.64 -1.24 7.32; Si 2.93 -1.23 7.31; Si -1.73 -3.66 6.88; Ni -0.45 -1.96 7.76; Ni 5.12 -0.19 -6.19; Ni -1.14 -2.35 -7.62; Ni 2.33 1.03 7.80; Si 3.87 1.53 -7.08; Si 0.14 0.31 8.30; Si 0.16 -0.65 -8.41; Ni -3.90 0.79 -7.49; Ni -3.24 1.03 7.80; Ni -1.14 3.75 -7.62; Si 1.10 -3.03 -8.11; Si 1.10 3.07 -8.11; Ni -0.45 4.15 7.75; Ni -0.40 1.61 -9.01; Si 1.07 2.74 8.68; Si 1.07 -3.36 8.68; Ni 2.32 -1.29 -9.04; Ni 1.66 -1.09 9.22; Ni -1.13 2.03 9.17; Ni -3.25 -1.29 -9.04; Si -2.55 0.89 -9.37; Si 3.02 0.89 -9.37; Si -1.72 -1.82 9.66; Si 0.16 5.46 -8.41; Ni -0.40 -4.50 -9.01; Ni -3.92 -1.09 9.22; Ni -1.13 -4.08 9.17; Si 0.14 -5.80 8.29; Ni -1.10 -0.59 -10.34; Si -2.63 0.61 10.10; Si -1.75 -2.81 -9.93; Si 2.94 0.61 10.10; Si 3.85 -1.82 9.66; Ni -0.44 -0.12 10.55; Si -1.75 3.30 -9.93; Ni 1.68 2.47 -10.35; Si 1.03 0.25 -10.76; Ni 1.68 -3.64 -10.35; Ni 2.34 2.86 10.58; Ni 4.47 -0.59 -10.34; Si 0.14 2.11 11.11; Ni 2.34 -3.25 10.58; Si 0.23 -2.16 -11.32; Si 1.09 -1.53 11.47; Si -4.54 0.25 -10.76; Ni 5.12 -0.12 10.55; Ni -0.46 1.77 -11.65; Si 0.15 -4.00 11.11; Si 0.23 3.95 -11.32; Ni 2.38 -1.44 -11.68; Ni 1.65 0.70 12.01; Ni -1.12 -2.27 11.88; Ni -3.19 -1.44 -11.68; Si 1.09 4.58 11.47; Ni -0.46 -4.34 -11.65; Ni -1.12 3.84 11.88; Si -1.69 0.02 12.51; Ni -3.92 0.70 12.01; Si -2.62 2.41 -12.28; Si 2.95 2.41 -12.28; Si 3.88 0.02 12.51"}, "run_times": ["relaxations with the learned potential PET-MAD, which propose the guest's sites, 3 runs (96 to 144 atoms): 71 to 296 s each on 16 vCPUs (AMD EPYC, Intel Xeon).", "r²SCAN relaxation, 18 runs (96 to 144 atoms): 98 to 1,097 s each on 8 vCPUs (AMD EPYC, Intel Xeon).", "r²SCAN single point, with a search for lower electronic states, in the DFT code, 2 runs (96 atoms): 336 to 513 s each on 8 vCPUs (AMD EPYC).", "PBEsol stresses of the perfect crystal, for its lattice, in the DFT code (8 atoms): 54 s on 16 vCPUs (AMD EPYC).", "PBEsol single point, with a search for lower electronic states, in the DFT code, 2 runs (96 atoms): 165 to 300 s each on 8 vCPUs (AMD EPYC).", "RPBE stresses of the perfect crystal, for its lattice, in the DFT code (8 atoms): 49 s on 16 vCPUs (AMD EPYC).", "RPBE single point, with a search for lower electronic states, in the DFT code, 2 runs (96 atoms): 156 to 304 s each on 8 vCPUs (AMD EPYC).", "r²SCAN single point, with a search for lower electronic states, in the DFT code, 9 runs (144 atoms): 36 to 69 s each on one H200.", "r²SCAN single point, with a search for lower electronic states, in the DFT code (144 atoms): 39 s on one H100.", "PBEsol single point, with a search for lower electronic states, in the DFT code, 6 runs (144 atoms): 25 to 39 s each on one H200.", "PBEsol single point, with a search for lower electronic states, in the DFT code (144 atoms): 23 s on one H100.", "RPBE single point, with a search for lower electronic states, in the DFT code, 2 runs (144 atoms): 20 to 23 s each on one H100.", "r²SCAN single point, with a search for lower electronic states, in the DFT code (144 atoms): 649 s on 16 vCPUs (AMD EPYC).", "RPBE single point, with a search for lower electronic states, in the DFT code, 5 runs (144 atoms): 23 to 34 s each on one H200."]}